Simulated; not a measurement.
{"formula": "RbCoF3", "space_group": "Pm-3m", "property": "relaxed structure and ground state", "method": {"name": "LDA", "program": "dft", "in_general": "The crystal is relaxed with density functional theory in a plane-wave PAW code, using LDA, the local density approximation, with spin. DFT starts from a learned potential's guess (PET-MAD or PET-OMat) where that lies near the starting structure, and from the starting structure too where the guess goes far. A few collinear magnetic orders are tried wherever a moment survives, and the relaxation keeps the starting symmetry unless such an order lowers it. All this is at 0 K, for perfectly ordered crystals, without zero-point energy, spin–orbit coupling, a Hubbard U or long-range dispersion forces.", "caveats": ["The ground state's runs didn't search the filling of the open d or f shell, so a state of lower energy, perhaps with a gap, may have been missed.", "Its PAW files were made for PBE, and in tests two programs' LDA formation energies typically differed by 0.01 eV per atom, and by 0.02 in oxides."]}, "structure": {"cell": {"a": 3.997}, "sites": [["Rb", "1a", 0, 0, 0], ["Co", "1b", 0.5, 0.5, 0.5], ["F", "3c", 0, 0.5, 0.5]], "relaxed_in": "LDA", "starting_structure": "a calculated one from the Materials Cloud three-dimensional crystals database, as copied in the data set Massive Atomic Diversity", "before_relaxation": {"space_group": "Pm-3m", "cell": {"a": 4.081}, "sites": [["Rb", "1a", 0, 0, 0], ["Co", "1b", 0.5, 0.5, 0.5], ["F", "3c", 0, 0.5, 0.5]]}}, "values": {"volume_Å3_per_atom": 12.78, "density_g_per_cm3": 5.24, "formation_energy_eV_per_atom": -2.303, "band_gap_eV": 0.0, "magnetic_order": "antiferromagnetic", "net_spin_moment_μB_per_formula_unit": 0.0, "largest_atomic_spin_moment_μB": 2.39}, "notes_on_the_results": {"notes": ["Relaxed RbCoF₃: space group Pm-3m, 5 atoms in the primitive cell, 12.78 Å³ per atom, 5.24 g/cm³", "Neighbours: Rb has 12 F at 2.83 Å [RbF₁₂ cuboctahedron]. Co has 6 F at 2.00 Å [CoF₆ octahedron]. F has 2 Co at 2.00 Å (180° apart) and 4 Rb at 2.83 Å. The shortest Rb–Co distance is 3.46 Å, Rb–Rb 4.00 Å and Co–Co 4.00 Å.", "Formation energy: −2.303 eV per atom, from bcc Rb (space group Im-3m), ferromagnetic hcp Co (space group P6_3/mmc) and F₂ molecules.", "Magnetism: antiferromagnetic, with no net moment. Spins are opposed in 2/3 of the Co–Co pairs at 4.00 Å and in 2/3 at 5.65 Å. The spins form alternating (110) layers, 2.8 Å apart. The pairs that F bridges at over 140° are Co–F–Co at 4.00 Å (180°), 2/3 opposed. The moments within atomic spheres, whose radii are about 0.4 of each atom's shortest bond and so grow with it, are Co ±2.39; F ±0.11 and 0.00 μB.", "This is the lowest state found from 14 collinear starts. On the structure relaxed from parallel spins, rougher runs with fewer k-points give the states these energies in meV per Co, by the share of Co–Co pairs that are opposed: this order (2/3 at 4.01 Å), −58; 1/3 at 4.01 Å, −44; all at 4.01 Å, −29; parallel, 0. With each relaxed and with the full k-points, this state lies 70 meV per Co below parallel spins. The list leaves out the state without moments, which lies at +552.", "The Co ions lie on a symmetry axis with their d level partly filled. Uniform strains that split it led to no clearly lower state, but only parallel spins, which gained nothing by it, were started from a Jahn–Teller distortion that alternates from ion to ion. So LDA could have missed a gap that needs such a distortion, or an order of the orbitals or charges.", "This order strains the crystal by up to 2.0%, which is averaged out in the structure above. Before that averaging, Co has 6 F (2 at 1.96 and 4 at 2.02 Å).", "Band gap (LDA): none, so it is a metal. The density of states at the Fermi level, averaged over about 0.1 eV, is 1.45 per eV per atom."]}, "run_times": {"this_calculation": ["LDA single point, 26 runs: from 4 s (10 atoms, 90 k-points, spin-polarised, light settings) to 32 s (10 atoms, 648 k-points, spin-polarised) on 4 vCPUs, summing to 4.5 min.", "LDA relaxation (5 atoms, 9×9×9 k-mesh, spin-polarised, 6 steps): 14 s on 4 vCPUs (Intel Xeon).", "LDA relaxation, 2 runs (10 atoms, 300 k-points, spin-polarised): 6 s (6 steps) and 15 s (5 steps) on 16 vCPUs (AMD EPYC).", "LDA single point with band energies (10 atoms, 648 k-points, bands at 165 k-points, spin-polarised): 13 s on 16 vCPUs (Intel Xeon).", "Together these used 28 vCPU-minutes."]}}